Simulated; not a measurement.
{"formula": "BaAuInSn2", "space_group": "Imm2", "property": "plasma frequency and Fermi velocity", "method": {"name": "r²SCAN", "program": "The DFT code and BoltzTraP2 26.3.1", "known_error": "In our tests on 28 metals, its plasma frequencies missed the measured ones by 13% in the median and were mostly too high, most of all in the magnets Fe and FeSn, at 1.7 and 2.6 times the measured."}, "notes": ["BoltzTraP2 interpolated the bands from 1752 irreducible k-points. The sums over the Fermi surface are at 300 K, without spin–orbit coupling. The plasma frequency is Drude's, unscreened. All electrons are taken to have one mean free path λ, which isn't calculated. Correlations that make electrons heavier are left out."], "values": {"plasma_frequency_eV": 4.05, "rms_fermi_velocity_1e5_m_per_s": 7.56, "resistivity_times_mean_free_path_1e-16_ohm_m2": 24.1, "lowest_plasma_frequency_eV": 3.4, "highest_plasma_frequency_eV": 4.86, "resistivity_times_mean_free_path_along_best_axis_1e-16_ohm_m2": 17.7, "resistivity_times_mean_free_path_along_worst_axis_1e-16_ohm_m2": 31.4}, "structure": {"cell": {"a": 4.902, "b": 5.038, "c": 11.487}, "sites": [["Ba", "2a", 0, 0, 0], ["Au", "2a", 0, 0, 0.3638], ["In", "2b", 0, 0.5, 0.2561], ["Sn", "2a", 0, 0, 0.6006], ["Sn", "2b", 0, 0.5, 0.7495]], "relaxed_in": "r²SCAN", "starting_structure": "a calculated one from the Alexandria database"}, "ground_state": {"method": "r²SCAN", "program": "dft", "energy_above_hull_meV_per_atom": 1, "magnetic_order": "none"}, "notes_on_the_results": {"notes": ["The plasma frequency is 4.86 eV along b, 3.75 along a and 3.40 along c, with a root mean square of 4.05. On their own k-mesh, these sums have 0.31 states per eV and atom at the Fermi level.", "The resistivity times λ is 17.7 × 10⁻¹⁶ Ω m² along b, 27.7 along a and 31.4 along c, with a harmonic mean of 24.1."]}, "run_times": {"this_property": ["r²SCAN single point with band energies, 2 runs (5 atoms, 320 k-points): 25 s (bands at 93 k-points) and 44 s (bands at 258 k-points) on 4 vCPUs (AMD EPYC).", "r²SCAN single point with band energies, 5 runs (5 atoms, 320 k-points): from 17 s (bands at 320 k-points) to 39 s (bands at 1,752 k-points) on 16 vCPUs (AMD EPYC), summing to 2.0 min.", "BoltzTraP2, band interpolation and Boltzmann transport, 4 runs (5 atoms, 4 bands): from 10 s (93 irreducible k-points) to 21 s (1,752 irreducible k-points) on 4 vCPUs (AMD EPYC), summing to 54 s.", "Together these used 41 vCPU-minutes."]}}